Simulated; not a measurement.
{"formula": "La3Mg2Ag3In", "space_group": "Amm2", "property": "electron–phonon coupling and superconductivity", "method": {"name": "Harmonic phonons and their coupling to the electrons by linear response in r²SCAN, without spin–orbit coupling, and then the isotropic Eliashberg equations, with an assumed μ* of 0.13, the conventional value (arXiv:cond-mat/9604124), which we take at the phonons' root mean square energy", "program": "dft", "known_error": "In our tests on 39 superconductors it gave 0.3 to 5.5 times the measured transition temperature, and typically 1.3 times, on 20 its λ was typically 1.5 times the value inferred from experiment, and a few metals that hardly superconduct, or don't, got transitions of up to 12 K."}, "notes": ["The mesh of phonons stands for a supercell 13 Å wide. The electrons' smearing of 0.4 eV, with which the phonons were calculated, can hide a weak charge-density wave. For the sums over the Fermi surface, the phonons and their coupling were interpolated onto a much denser mesh.", "Our own script gets the gap at 0 K, which is Δ and not 2Δ, from the isotropic transition by Mitrović's fit, the coherence length from that gap, and the penetration depth from λ and the plasma energy, as means over directions for a crystal without defects."], "caution": "Some of these results are doubtful; see the notes after them.", "values": {"electron_phonon_coupling_lambda": 0.65, "lambda_by_the_element_that_moves": {"La": 0.29, "Mg": 0.06, "Ag": 0.23, "In": 0.06}, "three_lowest_branches_share_of_lambda_percent": 31, "most_strongly_coupled_share_of_the_zone_that_gives_half_of_lambda_percent": 48, "superconducting_temperature_K": 1.9, "superconducting_temperature_at_other_mu_star_K": {"0.10": 2.6, "0.16": 1.3}, "superconducting_temperature_anisotropic_K": 2.0, "superconducting_temperature_by_mcmillans_formula_K": 2.1, "superconducting_temperature_by_allen_and_dynes_formula_K": 2.2, "superconducting_gap_meV": 0.29, "gap_spread_percent": 30, "london_penetration_depth_nm": 84, "coherence_length_nm": 140, "sommerfeld_coefficient_with_phonon_enhancement_mJ_per_K2_per_mol_of_formula_units": 33, "states_of_both_spins_at_fermi_level_per_eV_per_atom": 0.95, "plasma_energy_eV": 3.0, "root_mean_square_fermi_speed_1e6_m_per_s": 0.31, "coupling_weighted_logarithmic_mean_phonon_energy_meV": 8.4, "coupling_weighted_root_mean_square_phonon_energy_meV": 11, "lambda_times_mean_square_phonon_energy_meV2": 77, "phonon_energy_below_which_half_of_lambda_lies_meV": 8.1, "highest_phonon_energy_meV": 29}, "structure": {"cell": {"a": 4.492, "b": 13.354, "c": 7.819}, "sites": [["La", "2a", 0, 0, 0], ["La", "4d", 0, 0.2039, 0.3639], ["Mg", "4e", 0.5, 0.1173, 0.6906], ["Ag", "2a", 0, 0, 0.5851], ["Ag", "4e", 0.5, 0.1682, 0.0695], ["In", "2b", 0.5, 0, 0.3374]], "relaxed_in": "r²SCAN", "starting_structure": "a calculated one, made by putting other elements into a structure from the Materials Project or the Crystallography Open Database and relaxing it with the learned potential PET-OMat"}, "ground_state": {"method": "r²SCAN", "program": "dft", "energy_above_hull_meV_per_atom": 9, "magnetic_order": "none"}, "notes_on_the_results": {"notes": ["The density of states is averaged over much less than 0.1 eV, and a mean over that range differs from it.", "The anisotropic transition temperature is from equations that let the gap vary over the Fermi surface, and follow the density of states away from the Fermi level. At a quarter of that temperature, the middle 90% of the states at the Fermi level have gaps of 0.26 to 0.35 meV, a spread of 30% of their mean.", "With an eighth of the points on the mesh for the Fermi surface, λ comes out within 1%, and the transition within 0.1 K. The full mesh's density of states is within 3% of the converged one. The phonons' own mesh wasn't refined. The phonons were calculated directly at none of the wavevectors that would double the primitive cell, so an instability there could be missed."]}, "run_times": {"this_property": ["r²SCAN single point, 2 runs (9 atoms): 10 s (45 k-points) and 53 s (384 k-points) on 4 vCPUs (Intel Xeon).", "r²SCAN relaxation (9 atoms, 180 k-points, 2 steps): 12 s on 16 vCPUs (Intel Xeon).", "r²SCAN DFPT electron–phonon coupling with its ground state, Boltzmann resistivity and Eliashberg equations (9 atoms, 72 k-points, 9-point q-mesh, 1,944-point fine k- and q-mesh): 24 min on 60 vCPUs (Intel Xeon).", "Together these used 24 vCPU-hours."]}}